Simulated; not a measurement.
{"formula": "La2SnS5", "space_group": "Pbam", "property": "point defect", "of": {"defect": "interstitial H"}, "method": {"name": "r²SCAN supercell at one k-point, searched from several starting structures in PBEsol, corrected for its size, and set against HSE06's band edges", "program": "VASP 6.6.1, with our DFT code for the band edges and the permittivity, and pydefect 0.10.1 for the correction", "known_error": "Hydrogen's levels were 0.07 eV from measured ones on average in eight semiconductors; formation energies were 0.5 eV off for Schottky and Frenkel pairs, nearly all in halides, and a like calculation of neutral oxygen vacancies was 0.8 eV off."}, "notes": ["H₂ is taken as no richer than at 1000 K and 1 bar, and all else is at 0 K. Steam and hydrogen's other gaseous compounds are counted only as solids at 0 K, so in a crystal that hydrogen reduces easily the true formation energy is higher.", "Only its likeliest places were calculated, so a lower one may have been missed. Only the nearest neighbours are listed, so longer bonds may be left out."], "caution": "Some of these results are doubtful; see the notes after them.", "values": {"host_band_gap_eV": 0.59, "stable_charges": [1, 0], "transition_levels": [{"charges": "+1/0", "above_valence_band_eV": 0.59, "below_conduction_band_eV": 0.01, "kind": "shallow donor"}], "formation_energy_with_fermi_level_at_valence_band_top_eV": {"+1": 0.24, "0": 0.83}, "formation_energy_with_fermi_level_in_mid_gap_eV": 0.53, "growth_for_these_energies": {"favours_the_defect": "most", "chemical_potentials_from_elements_at_0_K_eV": {"H": -0.71}, "in_equilibrium_with": ["H₂ gas at 1000 K and 1 bar"]}}, "structure": {"cell": {"a": 7.978, "b": 11.352, "c": 4.024}, "sites": [["La", "4g", 0.0742, 0.3312, 0], ["Sn", "2b", 0, 0, 0.5], ["S", "2d", 0, 0.5, 0.5], ["S", "4g", 0.1867, 0.0697, 0], ["S", "4h", 0.1431, 0.7987, 0.5]], "relaxed_in": "r²SCAN", "starting_structure": "a calculated one from the Materials Project"}, "ground_state": {"method": "r²SCAN", "program": "our DFT code", "energy_above_hull_meV_per_atom": 0, "magnetic_order": "none"}, "notes_on_the_results": {"notes": ["Charges from +1 to −1 were calculated, in a supercell of 64 atoms whose images lie 11.3 Å apart. There, at one mean-value k-point, away from Γ, VASP relaxed eleven defect structures with PBEsol, and then, with r²SCAN, the best at each charge that the defect held. A relaxation stops, often at its first step in the second functional, once it is predicted to gain under 4 meV more in the first or 8 meV in the second, and that gain is counted. One that runs out of steps may have up to 50 meV left. The size correction (after Kumagai and Oba) uses a static permittivity of 22 to 27 by axis, from our DFT code's perturbation theory with r²SCAN. That functional gives this crystal a direct gap of only 0.31 eV, so the permittivity is a rough one, from a coarse k-mesh that avoids the points of high symmetry.", "Aligned by the mean electrostatic potential, HSE06's valence-band top lies 0.30 eV below r²SCAN's, and its conduction-band bottom 0.08 eV above r²SCAN's, whose gap is 0.21 eV with the supercell's settings. These values leave out spin–orbit coupling, which hardly changes the ground state's gap. Unless it is said below, a deep level stays put while those edges move, so its depth changes by that edge's shift.", "The level (+1/0) is shallow: no deeper state of its electron was found by a search that began in PBEsol, and a hydrogen-like model with a calculated band mass of 0.21 free-electron masses binds it by under 0.01 eV.", "At a charge of +1, it has 1 S at 1.36 Å.", "With the Fermi level at the valence-band top, the formation energy is 2.92 eV at a charge of −1. By these runs that charge is never stable, and in a larger cell the defect may not keep it.", "The remaining notes are on the crystal's structure and ground state.", "In r²SCAN, a gap as narrow as this crystal's is often half the real one, or less."]}, "run_times": {"this_property": ["Our DFT code, r²SCAN single point (16 atoms, 24 k-points): 13 s on 4 vCPUs (AMD EPYC).", "Our DFT code, HSE06 single point with band energies, 2 runs (16 atoms, 48 k-points): 2.0 min (bands at 1 k-point) and 2.6 min (bands at 4 k-points) on 32 vCPUs (AMD EPYC).", "Our DFT code, r²SCAN single point with band energies (16 atoms, 72 k-points, bands at 4 k-points): 24 s on 4 vCPUs (AMD EPYC).", "Our DFT code, r²SCAN DFPT permittivity and Born charges with their ground state (16 atoms, 30 k-points): 2.5 min on 16 vCPUs (AMD EPYC).", "Our DFT code, r²SCAN DFPT Γ-point phonons with their ground state (16 atoms, 30 k-points): 21 min on 16 vCPUs (AMD EPYC).", "pydefect, finite-size charge corrections, 11 runs: 2 to 3 s each on 4 vCPUs (AMD EPYC), summing to 31 s.", "Its runs, timed or not, include those on the perfect crystal, and any on an element, but not those behind its hull of competing phases."]}}